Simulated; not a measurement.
{"material": "amorphous Sb₃₃Sn₁₅Se₅₂", "nominal_atomic_percent": {"Sb": 33.0, "Se": 52.0, "Sn": 15.0}, "how_its_cells_were_made": "A learned potential (a NEP) cooled 6 melts of about 100 atoms (starting temperature 1200 K) at 0.7 to 2.1 K/ps, under 0.3 GPa, and another, PET-MAD, annealed them. VASP, in r²SCAN+rVV10 without spin, then relaxed each glass's atoms and volume at 0 K. The melts were cooled under a load, which was chosen to bring six trial glasses near their measured densities. So fast a quench leaves more disorder than a real glass has, and the composition may really crystallise or unmix.", "remarks": ["Some of these results are doubtful; see the notes after them."], "cell": "Number 4 of 5. One cell's values scatter about the glass's.", "atoms_in_the_cell": {"Sb": 32, "Se": 51, "Sn": 15}, "structure": {"method": "A learned potential's quench, last relaxed in r²SCAN+rVV10 by our DFT code.", "cubic_cell_side_angstrom": 14.277, "positions_angstrom": {"Sb": [[13.65, 7.71, 8.46], [2.19, 0.89, 9.62], [14.23, 7.01, 0.77], [7.32, 9.99, 6.33], [12.83, 10.24, 4.92], [5.62, 3.19, 10.35], [2.38, 10.76, 2.65], [0.48, 14.2, 2.83], [1.22, 11.35, 10.01], [5.95, 8.68, 11.3], [9.43, 3.57, 9.58], [3.68, 5.94, 5.21], [10.13, 13.49, 11.77], [10.68, 6.92, 13.14], [8.31, 7.27, 10.32], [11.15, 1.25, 1.62], [8.43, 11.45, 12.88], [12.29, 1.21, 6.01], [9.12, 10.51, 4.07], [5.31, 12.92, 3.68], [9.72, 9.71, 7.97], [9.14, 8.46, 0.78], [1.75, 1.93, 4.65], [13.8, 2.51, 1.8], [12.11, 13.69, 13.87], [6.57, 7.63, 3.34], [13.22, 3.74, 8.88], [12.17, 13.13, 8.74], [14.12, 6.74, 4.83], [5.06, 1.49, 0.45], [9.23, 13.38, 4.54], [8.16, 3.78, 1.82]], "Se": [[7.0, 7.35, 5.96], [3.0, 12.31, 8.41], [14.14, 2.07, 13.44], [0.52, 0.91, 6.87], [5.12, 9.0, 8.88], [9.88, 2.85, 14.25], [6.76, 7.6, 0.19], [7.42, 10.93, 10.53], [3.67, 0.27, 5.38], [4.2, 6.33, 11.59], [0.86, 9.06, 5.51], [6.87, 1.46, 2.4], [0.18, 13.93, 10.7], [0.46, 5.84, 12.69], [11.64, 2.28, 10.45], [7.82, 1.98, 11.16], [5.94, 3.76, 13.81], [3.47, 0.86, 11.98], [3.52, 12.64, 1.28], [3.5, 8.73, 1.47], [10.12, 8.85, 11.51], [1.71, 5.52, 3.51], [13.17, 3.27, 4.76], [10.0, 12.23, 7.52], [8.66, 5.44, 12.11], [12.33, 5.36, 1.3], [6.93, 13.31, 5.82], [1.63, 8.43, 9.66], [12.52, 8.78, 2.74], [9.05, 6.92, 2.91], [11.2, 8.54, 6.03], [0.67, 5.83, 7.17], [11.75, 11.69, 10.84], [13.68, 11.31, 7.71], [8.99, 1.94, 7.54], [9.41, 3.07, 4.03], [6.6, 13.32, 13.36], [11.1, 11.73, 0.97], [5.47, 5.2, 3.35], [4.09, 10.88, 4.71], [10.29, 5.26, 7.15], [7.12, 11.13, 2.35], [3.13, 2.61, 1.85], [12.53, 13.72, 4.14], [13.1, 8.78, 13.44], [3.59, 3.76, 6.51], [3.15, 11.25, 12.01], [5.26, 1.34, 8.48], [1.36, 3.48, 10.09], [6.65, 5.09, 8.92], [12.45, 5.94, 10.0]], "Sn": [[5.27, 12.85, 11.03], [8.62, 13.55, 1.63], [7.69, 0.1, 9.04], [12.3, 4.18, 12.96], [1.74, 13.31, 13.26], [2.19, 8.02, 12.36], [3.97, 5.08, 0.89], [2.06, 3.57, 12.81], [1.51, 12.56, 6.16], [7.91, 4.42, 6.3], [11.1, 5.14, 4.55], [5.71, 2.06, 5.88], [5.42, 10.12, 0.17], [3.89, 6.63, 8.89], [13.53, 10.63, 1.07]]}}, "density": {"method": "The volume that VASP's r²SCAN+rVV10 gave after the learned potential's quench.", "known_error": "It was about 4% under the measured density in 32 chalcogenide glasses and films.", "g_per_cm3": 5.54}, "thermal_conductivity": {"method": "Calculated by the harmonic theory of Allen and Feldman, in r²SCAN+rVV10 without spin, by our plane-wave PAW DFT code. That relaxed the cell's atoms again at its volume, to 0.003 eV/Å, and found its force constants by perturbation theory, at 300 eV and Γ. They were interpolated to 4×4×4 wavevectors, with the long-ranged forces of the Born charges. A mode's diffusivity sums its couplings to the others by the heat flux, and we gave that sum's delta function a Gaussian's standard deviation of 0.33 meV, which is four spacings of the lower half of the modes. The modes have Bose–Einstein statistics, and the structure is frozen at every temperature. Anharmonicity, the long free paths of sound waves, any electrons' heat and a film's interfaces are left out.", "known_error": "It usually reads low, and it failed its check on changes. For about 35 chalcogenide glasses and films at room temperature, it gave a median of about 0.75 of the measured value, and 0.6 to 1.15 for eight in ten. Most bulk selenides read about 0.7, as did Ge₂Sb₂Te₅, the best-measured film, while one laboratory's films and two Te-rich glasses mostly read high. It followed the changes among bulk Ge–Ga–Se glasses, but among like tellurides it did worse than assuming none. Other temperatures are unchecked, and many such glasses soften or crystallise below 600 K.", "at_300_k_w_per_m_k": 0.188, "along_x_y_and_z_at_300_k_w_per_m_k": [0.196, 0.183, 0.185], "by_temperature_w_per_m_k": {"100 K": 0.169, "150 K": 0.18, "200 K": 0.184, "250 K": 0.187, "300 K": 0.188, "400 K": 0.189, "500 K": 0.19, "600 K": 0.19}}, "dielectric_response": {"method": "Perturbation theory in r²SCAN+rVV10 by our DFT code, on one shifted k-point, with the ions' part from the harmonic modes at Γ. One soft mode can dominate that part in a cell.", "known_error": "These weren't checked against measurements, and defect levels in a quenched cell's gap can inflate them. In 99 chalcogenide cells the electronic constant was a median 6% above that of a method in VASP, and the static one 9%. In this cell, the program warned that the k-points may be too few for this response.", "electronic_dielectric_constant": 14.2, "static_dielectric_constant": 45.9, "mean_born_charges_e": {"Sb": 2.69, "Se": -2.64, "Sn": 3.26}}, "notes_on_the_results": {"remarks": ["1 of the 6 melts showed Bragg peaks at first, and ended amorphous only when cooled again, faster.", "1 of the 6 melts ended with crystallites or stacked layers, and is left out."]}, "run_times": ["r²SCAN+rVV10 relaxation, perturbation theory with a field and Allen–Feldman sums in our DFT code (98 atoms): 1,125 s on 16 vCPUs (AMD EPYC)."]}